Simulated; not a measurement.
{"title": "Diffusion of Cd through WC, by C vacancies", "series": ["Cd in conducting carbides, on a non-metal's site", "Guests in WC, on the C site"], "method": "Plane-wave PAW DFT in our DFT code, in a neutral periodic cell of the ideal crystal, of fixed size, at 0 K, with no zero-point energy or spin–orbit coupling. The learned potential PET-OMat-S 1.0 proposed starting structures, and gives none of the values. r²SCAN relaxed them with quicker settings: a 2×2×2 k-mesh, a smearing of 0.2 eV, coarser grids, larger cores for a host's late metals, and plane waves that fade out around 390 eV. r²SCAN's energies are single points at those structures, on a 6×6×6 mesh (interpolated from a coarser one) with that cutoff at 390 eV and a search for lower electronic and magnetic states, and are extrapolated from a smearing of 0.1 eV to none. PBEsol, RPBE and optB86b-vdW gave single points on the coarse mesh, with spin only where r²SCAN has moments and with those structures stretched to each one's own lattice, and take r²SCAN's correction for the mesh.", "search": "The potential found 10 forms and tried 54 paths between them. r²SCAN then made 15 relaxations, screened the saddles that could matter by single points, and made 10 climbing-image elastic bands, from bent starts. No saddle's vibrations were calculated. The search allows one vacancy, within 5.2 Å of the guest, and at most one host atom on a wrong site, so it leaves out clusters of vacancies. This is diffusion through the perfect lattice, while in a real film grain boundaries are often much faster.", "definitions": "The migration barrier is the highest saddle of the lowest path found on which the guest can travel without end, over the defect's lowest form. The pair has to travel as a whole, so the vacancy must also get round the guest, or leave it and come back. A binding energy is positive where the two attract. The activation energies are the highest saddle over the lone guest on its site, with and without the cost of making the vacancy, and hold at low temperature while few guests are paired. But where a vacancy costs less than the binding energy, most guests on these sites are paired in equilibrium, so the one with equilibrium vacancies counts from the pair, and equals the migration barrier. Clusters aren't allowed for. A guest that prefers another sort of site has to pay that difference too. A removed host atom goes to a reservoir at either of two limits. Each is where the host meets that pure element (body-centred cubic W; diamond) or, if that comes first, where the other element's vacancies cost nothing. Each method has its own limits, which are named as in r²SCAN. These are outer bounds, which ignore antisites, the host's other compounds and any that the guest would form. A relaxation volume is by how much the defect would swell the crystal at a fixed shape (which the bulk modulus also assumes), and directions are on the conventional cell's three axes.", "known_errors": "Against measurements, the main method's activation energies with equilibrium vacancies, taken at a pure element's chemical potential or midway between the two and not at these records' narrower limits, were 51% off on average (2.25 eV, and at worst 101% too high, for Mo in MoSi₂) for 10 cases in TiC, ZrC, NbC, NiAl, MoSi₂, TiSi₂, CoSi₂ and TiN, and 9 were too high. That misses our mark for the values. The other functionals erred alike. The cell's size and the search's limits explain a part. The rest, which wasn't tested, is probably that real samples are off stoichiometry, and diffuse by clusters of defects or along boundaries. So diffusion in a real film may be many decades faster. The barrier wasn't checked apart from the other terms. In tests, a final mesh 1.6 times as dense moved 9 barriers by 0.01 eV on average (0.4% of their size, and 0.03 eV at most), and 21 vacancies' formation energies by 0.03 eV on average (1.4% of their size, and 0.13 eV at most). Cells of twice the size moved 14 barriers by 0.09 eV on average (3.0% of their size, and 0.39 eV at most), and 12 vacancies' formation energies by 0.07 eV on average (2.3% of their size, and 0.29 eV at most). VASP in our DFT code's place moved 7 barriers by 0.01 eV on average (0.3% of their size, and 0.02 eV at most), and 4 vacancies' formation energies by 0.01 eV on average (0.3% of their size, and 0.02 eV at most). The search can miss a lower path or form. Of 53 routes that a test searched again, twice as hard and with other potentials, 4 ended with a saddle or a resting form over 0.1 eV lower, and 2 with one that much higher, by up to 23% of the barrier. Binding energies are less sure in proportion. The denser mesh moved 7 of them by 0.03 eV on average (9% of their size, and 0.06 eV at most), and the larger cells moved 10 by 0.04 eV (10%, and 0.14 eV at most).", "doubts": ["Some of these results are doubtful; see the notes after them."], "host": {"name": "WC", "structure": "WC type", "space_group": "P-6m2 (187)", "r²SCAN lattice constants, Å": [2.913, 2.913, 2.836], "r²SCAN bulk modulus, GPa": 404, "supercell": "128 sites, at least 11.34 Å from their images", "formation energy, eV per atom": {"r²SCAN": -0.23, "PBEsol": -0.25, "RPBE": -0.2, "optB86b-vdW": -0.25}, "r²SCAN mean Bader charges, e": {"W": 1.49, "C": -1.49}, "r²SCAN chemical potentials, in eV from the pure elements'": {"W-rich": {"W": 0.0, "C": -0.46}, "C-rich": {"W": -0.46, "C": 0.0}}}, "values": {"migration barrier, eV": {"r²SCAN": 3.35, "PBEsol": 3.01, "RPBE": 3.0, "optB86b-vdW": 3.06}, "vacancy's formation energy, eV": {"against pure C": {"r²SCAN": 2.64, "PBEsol": 2.65, "RPBE": 2.4, "optB86b-vdW": 2.65}, "W-rich": {"r²SCAN": 2.17, "PBEsol": 2.16, "RPBE": 2.0, "optB86b-vdW": 2.16}, "C-rich": {"r²SCAN": 2.64, "PBEsol": 2.65, "RPBE": 2.4, "optB86b-vdW": 2.65}}, "activation energy with equilibrium vacancies, eV": {"W-rich": {"r²SCAN": 4.86, "PBEsol": 4.58, "RPBE": 4.37, "optB86b-vdW": 4.56}, "C-rich": {"r²SCAN": 5.32, "PBEsol": 5.07, "RPBE": 4.78, "optB86b-vdW": 5.06}}, "binding energy of the lowest pair, eV": {"r²SCAN": 0.67, "PBEsol": 0.59, "RPBE": 0.62, "optB86b-vdW": 0.65}, "activation energy at a fixed concentration of vacancies, eV": {"r²SCAN": 2.69, "PBEsol": 2.42, "RPBE": 2.38, "optB86b-vdW": 2.41}, "r²SCAN binding energy of a pair 5.05 Å apart, partly with the quicker settings, eV": 0.02, "the path's highest hop that moves the guest": {"in which": "the guest moves 2.61 Å", "its top over the lowest pair, eV": {"r²SCAN": 1.74, "PBEsol": 1.71, "RPBE": 1.63, "optB86b-vdW": 1.74}}, "directions": "That barrier is for travel within the (0 0 1) plane or any equivalent. A vacancy that goes further than 5.2 Å from the guest wasn't tried, and might open more directions at that barrier.", "migration barrier in all three dimensions (an upper bound), eV": {"r²SCAN": 4.98, "PBEsol": 5.01, "RPBE": 4.62, "optB86b-vdW": 4.89}, "agreement": "r²SCAN, PBEsol, RPBE and optB86b-vdW put the migration barrier from 3.00 to 3.35 eV, a spread of 10% of r²SCAN's value."}, "rates": {"about": "Each is log₁₀ of a rate in s⁻¹, as ν exp(−E/kT) with that functional's energy. ν is 12 THz, the frequency in a sine-shaped well of the limiting hop's r²SCAN height, length and mass. That leaves out the entropy and the number of equivalent hops, which can add two or more decades, and an error of 0.1 eV is 0.75 decades at 400 °C.", "one pair's passages over the highest saddle": {"100 °C": {"r²SCAN": -32.2, "PBEsol": -27.6, "RPBE": -27.4, "optB86b-vdW": -28.2}, "400 °C": {"r²SCAN": -12.0, "PBEsol": -9.5, "RPBE": -9.4, "optB86b-vdW": -9.8}, "800 °C": {"r²SCAN": -2.7, "PBEsol": -1.1, "RPBE": -1.0, "optB86b-vdW": -1.3}}}, "the lowest form, in r²SCAN": {"form": "The guest lies off the sites, 0.7 Å from the nearest. Empty or shared sites: W (1.6 Å from the guest), C (3.6 Å from the guest). An atom of W (2.5 Å from the guest) lies off the sites, 2.16 Å from an atom of C.", "guest's nearest atoms' distances, Å": {"W": [2.39, 2.41, 2.47, 2.55, 2.63, 2.83, 3.04], "C": [2.4, 2.6, 2.73, 2.73]}, "guest's Bader charge, e": -0.09, "guest's Bader volume, Å³": 13.7, "guest's moment, μB": 0.0, "relaxation volume, Å³": 14.5, "atoms around the guest (x y z from it, Å)": "W 1.30 0.40 -1.97; C 1.17 2.05 -0.43; W -2.05 0.40 1.19; W 1.81 0.19 1.67; W -0.36 -2.26 1.14; C -0.37 -0.53 2.52; W -1.85 0.37 -1.83; C 2.65 -0.50 -0.38; C -1.82 2.01 -0.36; W -0.33 -2.16 -1.80; W -0.32 2.83 1.06; C 1.10 -3.01 -0.37; C -0.33 -0.48 -3.19; C -3.27 -0.48 -0.37; W -0.33 2.85 -1.78; C 1.11 2.05 2.53"}, "the highest saddle, in r²SCAN": {"on a hop in which": "an atom of C moves 2.95 Å", "that atom's nearest atoms' distances, Å": {"Cd": [2.07], "W": [2.08, 2.08, 2.27, 2.27, 2.53, 2.53]}, "guest's nearest atoms' distances, Å": {"C": [2.07], "W": [2.35, 2.35, 2.45, 2.45, 2.49, 2.49]}, "guest's Bader charge, e": -0.17, "guest's Bader volume, Å³": 12.5, "guest's moment, μB": 0.0, "relaxation volume, Å³": 17.4, "atoms around the guest (x y z from it, Å)": "C 1.90 -0.82 0.00; W -1.49 0.95 1.55; W -1.49 0.95 -1.55; W 0.21 -1.90 -1.54; W 0.21 -1.90 1.54; W 1.78 0.87 -1.52; W 1.78 0.87 1.52; C -2.81 0.03 0.00; C 0.17 -0.02 2.84; C 0.17 -0.02 -2.84; C -1.25 -2.56 0.00; C -1.36 2.55 0.00; C 1.65 2.48 0.00"}, "path": {"about": "Energies here are r²SCAN's with the quicker settings, over form A, which is the lowest with the final ones. These hops can be repeated without end, and each round advances the guest by 2.52 Å along [1 -1 0] on average.", "forms": {"A": {"energy, eV": 0.0, "form": "The guest lies off the sites, 0.7 Å from the nearest. Empty or shared sites: W (1.6 Å from the guest), C (3.6 Å from the guest). An atom of W (2.5 Å from the guest) lies off the sites, 2.16 Å from an atom of C."}, "B": {"energy, eV": 0.21, "form": "The guest is on a site of C, 0.15 Å from its centre. Empty site: C (2.8 Å from the guest)."}, "C": {"energy, eV": 2.61, "form": "The guest is on a site of C, 0.31 Å from its centre. Empty or shared sites: C (2.6 Å from the guest), C (2.7 Å from the guest). An atom of C (3.2 Å from the guest) lies off the sites, 1.56 Å from an atom of C."}}, "hops": [{"from": "B", "to": "C", "in which": "an atom of C moves 1.68 Å", "top, eV": 2.93}, {"from": "C", "to": "B", "in which": "an atom of C moves 1.68 Å", "top, eV": 2.93}, {"from": "B", "to": "B", "in which": "an atom of C moves 2.95 Å", "top, eV": 3.33}, {"from": "B", "to": "B", "in which": "the guest moves 2.61 Å", "top, eV": 1.69}]}, "notes_on_the_results": {"doubts": ["A host atom's hop limits the path, and atoms can take wrong sites well under its top. Cycles with two host atoms on wrong sites weren't tried, so the barrier is an upper bound.", "The host's atoms are arranged otherwise in the lowest pair than round the lone vacancy. The other methods take r²SCAN's choice for each, which may itself make their binding energies differ."]}, "run_times": ["r²SCAN relaxation of the perfect supercell, in our DFT code (128 atoms): 47 s on 16 vCPUs (AMD EPYC).", "r²SCAN single points at the full cutoff, on the fine mesh with a search for lower electronic states, and on the coarse mesh, in our DFT code, 2 runs (127 to 128 atoms): 577 to 695 s each on 16 vCPUs (AMD EPYC).", "single points in PBEsol, RPBE, optB86b-vdW, in our DFT code, 2 runs (127 to 128 atoms): 85 to 96 s each on 8 vCPUs (AMD EPYC).", "relaxations of a reference crystal or molecule in each functional, in our DFT code, 8 runs (1 to 8 atoms): 4 to 20 s each on 8 vCPUs (AMD EPYC, AMD EPYC 9755, Intel Xeon 6975P-C).", "a search for forms and paths with the learned potential PET-OMat-S 1.0, which only proposes structures (127 atoms): 604 s on 8 vCPUs (Intel Xeon).", "a stretch of the search for the lowest path, which is many r²SCAN relaxations and elastic bands, in our DFT code (127 atoms): 234 s on one H100.", "r²SCAN single points at the full cutoff, on the fine mesh with a search for lower electronic states, and on the coarse mesh, in our DFT code, 5 runs (127 to 128 atoms): 27 to 50 s each on one H100.", "single points in PBEsol, RPBE, optB86b-vdW, in our DFT code, 2 runs (127 to 128 atoms): 10 to 34 s each on one H100.", "a search for single sites' forms with the learned potential PET-OMat-S 1.0, which only proposes structures, 2 runs (127 to 128 atoms): 61 to 397 s each on 4 vCPUs (AMD EPYC).", "r²SCAN relaxations of one site, in our DFT code, 2 runs (127 to 128 atoms): 54 to 72 s each on 8 vCPUs (AMD EPYC, AMD EPYC 9755)."]}